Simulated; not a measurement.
{"formula": "La2SnO5", "space_group": "Pbam", "property": "Seebeck coefficient against doping and temperature", "of": {"carriers": "holes"}, "method": {"name": "Boltzmann equation at a constant relaxation time, on HSE06's bands with spin–orbit coupling, as our own script fitted them to its levels and r²SCAN's", "program": "The DFT code and BoltzTraP2 26.3.1", "known_error": "In our only tests with gaps over 1 eV in r²SCAN, on three oxides and TiCoSb, whose gaps reach 2.2 eV, it fell short of all 14 measured coefficients, typically by a third. Our checks add no k-points between the lines that a note describes, so a value can occasionally be off by several times what they show, above all where many bands cross near an edge, as in a supercell."}, "notes": ["Each mass is that of one parabolic band with as many holes and the same conductivity or Seebeck coefficient.", "The values without an axis are for grains of all orientations side by side.", "While one sign of carrier conducts, the coefficient depends on how the relaxation time changes with energy, and not on its length. The second set of values has scattering in proportion to the density of states, which in doped crystals missed measurements by more, nearly always falling short, and sometimes had the wrong sign.", "Doping only moves the Fermi level in the static crystal's bands, which is crude at 10²¹ per cm³. Phonon drag and polarons are left out, and whether the crystal can be so doped or so heated isn't calculated.", "The remaining notes are on the crystal's structure and ground state.", "The gap in r²SCAN is typically 20 to 30% too narrow, by our tests."], "caution": "Some of these results are doubtful; see the notes after them.", "values": {"net_doping_per_cm3": [1e+18, 1e+19, 1e+20, 1e+21], "seebeck_coefficient_microvolt_per_K": {"300 K": [647, 449, 254, 91], "600 K": [737, 539, 342, 158], "900 K": [784, 586, 388, 195]}, "seebeck_coefficient_with_scattering_by_density_of_states_microvolt_per_K": {"300 K": [598, 400, 207, 39], "600 K": [680, 482, 285, 101], "900 K": [734, 536, 338, 150]}, "seebeck_coefficient_by_axis_microvolt_per_K": {"a": {"300 K": [646, 447, 252, 81], "600 K": [724, 526, 329, 141], "900 K": [766, 568, 370, 176]}, "b": {"300 K": [647, 449, 254, 86], "600 K": [722, 524, 327, 135], "900 K": [762, 564, 366, 170]}, "c": {"300 K": [651, 453, 260, 113], "600 K": [767, 569, 373, 194], "900 K": [818, 619, 421, 229]}}, "conductivity_over_relaxation_time_1e18_per_ohm_m_s": {"300 K": [0.013, 0.13, 1.3, 11], "600 K": [0.0099, 0.099, 0.97, 8.3], "900 K": [0.0075, 0.075, 0.74, 6.7]}, "conductivity_over_relaxation_time_by_axis_1e18_per_ohm_m_s": {"a": {"300 K": [0.023, 0.23, 2.2, 18], "600 K": [0.016, 0.16, 1.6, 13], "900 K": [0.011, 0.11, 1.1, 9.6]}, "b": {"300 K": [0.0063, 0.063, 0.62, 5.0], "600 K": [0.0045, 0.045, 0.44, 3.6], "900 K": [0.0031, 0.031, 0.31, 2.6]}, "c": {"300 K": [0.011, 0.11, 1.0, 9.0], "600 K": [0.0091, 0.091, 0.9, 8.5], "900 K": [0.0081, 0.081, 0.8, 7.7]}}, "fermi_level_below_the_valence_band_top_eV": {"300 K": [-0.13, -0.07, -0.01, 0.09], "600 K": [-0.33, -0.21, -0.09, 0.05], "900 K": [-0.55, -0.37, -0.19, 0.01]}, "conductivity_mass_in_electron_masses": {"300 K": [2.1, 2.1, 2.2, 2.7], "600 K": [2.9, 2.9, 2.9, 3.4], "900 K": [3.7, 3.8, 3.8, 4.2]}, "seebeck_mass_in_electron_masses": {"300 K": [3.3, 3.3, 3.3, 3.2], "600 K": [3.3, 3.3, 3.3, 3.3], "900 K": [3.2, 3.2, 3.2, 3.1]}, "highest_power_factor_over_relaxation_time_1e10_W_per_m_K2_s": {"300 K": 10, "600 K": 21, "900 K": 25}, "doping_at_that_power_factor_per_cm3": {"300 K": 3e+20, "600 K": 9e+20, "900 K": 1e+21}, "seebeck_coefficient_at_that_power_factor_microvolt_per_K": {"300 K": 158, "600 K": 169, "900 K": 195}, "gap_of_these_bands_eV": 3.77}, "structure": {"cell": {"a": 6.606, "b": 9.72, "c": 3.393}, "sites": [["La", "4g", 0.0582, 0.3322, 0], ["Sn", "2b", 0, 0, 0.5], ["O", "2d", 0, 0.5, 0.5], ["O", "4g", 0.1692, 0.0732, 0], ["O", "4h", 0.1455, 0.8111, 0.5]], "relaxed_in": "r²SCAN", "starting_structure": "a calculated one from the Open Quantum Materials Database"}, "ground_state": {"method": "r²SCAN", "program": "dft", "energy_above_hull_meV_per_atom": 80, "magnetic_order": "none"}, "notes_on_the_results": {"notes": ["The bands are r²SCAN's, corrected by a fit to HSE06's own levels at 39 k-points. Near the edges the fit misses a point that is left out of it by about 2 meV, on average.", "The bands have a gap of 3.77 eV, against a gap of 2.83 eV in r²SCAN with spin–orbit coupling. HSE06 places f bands only roughly, so these results would be unreliable if the narrow f bands of La lay near a band edge, which this calculation doesn't tell.", "Within 0.3 eV of their top, the valence bands have maxima at a point near k = (0, 0, 0.12) (2 valleys) and at the zone-boundary point k = (0.5, 0.5, 0) (one valley, 0.17 eV lower). Here k is in the reciprocal axes of the conventional cell. Valleys with a barrier of under 15 meV between them count as one. Where two bands cross, the interpolation can make the crossing look like a valley.", "The sums count the calculated bands' states within 1.2 eV of the band edges, with BoltzTraP2's limit on the Fermi function's argument (fd._FD_XMAX) set to 60. For the second set, our script finds the mean squared velocity at each energy in bins of 0.005 meV, on up to eight randomly shifted k-meshes.", "BoltzTraP2 interpolated the bands from 549 k-points that symmetry leaves distinct, and misses further points near the edges by about 1 meV. The crystal's lattice planes lie up to 9.7 Å apart, so each k-point near a band edge was put on a line of 16 across the zone, at right angles to those planes. As a check, the sums were repeated with lines of half as many, and with a Fourier series that is smoother from one line to the next, each time with other random shifts. That changes the given tables of Seebeck coefficients and conductivities by 3% or less, with a coefficient's size taken as at least 86 μV/K and at most 500.", "The highest power factor is sought among the dopings of 10¹⁷ to 10²¹ per cm³ that give the coefficient the carriers' own sign, and leave the Fermi level within 0.5 eV of the gap. At 900 K it is still rising at one of those limits."]}, "run_times": {"this_property": ["r²SCAN+SOC single point with band energies, 4 runs (16 atoms, 48 k-points): from 13 s (bands at 45 k-points) to 37 s (bands at 80 k-points) on 16 vCPUs, summing to 94 s.", "Gaussian-process model of a hybrid's correction to the bands, 3 runs: 1 to 2 s each on 4 vCPUs (Intel Xeon), summing to 4 s.", "HSE06+SOC single point with band energies, 2 runs (16 atoms, 20 k-points, light settings): 2.2 min (bands at 18 k-points) and 2.6 min (bands at 12 k-points) on 16 vCPUs (Intel Xeon).", "r²SCAN+SOC single point with band energies, 4 runs (16 atoms, 48 k-points): from 34 s to 1.7 min (both of those: bands at 108 k-points) on 16 vCPUs (Intel Xeon), summing to 4.3 min.", "BoltzTraP2, band interpolation and Boltzmann transport, 3 runs (16 atoms, 12 bands): from 23 s to 30 s (both of those: 549 irreducible k-points) on 4 vCPUs, summing to 77 s.", "BoltzTraP2, band interpolation and search for valleys (16 atoms, 12 bands, 124 irreducible k-points): 4 s on 4 vCPUs (AMD EPYC).", "Together these used 2.9 vCPU-hours."]}}